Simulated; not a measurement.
{"formula": "CuI", "space_group": "F-43m", "property": "an insulator's quasiparticle gap, as photoemission measures it", "method": {"name": "G₀W₀, starting from the crystal as relaxed in r²SCAN+rVV10", "program": "dft", "settings": {"start": "HSE06"}, "as_run": ["G₀W₀ from HSE06, by the DFT code, on the structure that r²SCAN+rVV10 relaxed in the DFT code, with the screening's full dependence on frequency and without spin–orbit coupling or phonons."], "by_quantity": ["band gap, least direct gap: G₀W₀ from HSE06"], "in_general": "One step of many-body perturbation theory corrects a starting functional's band edges for screened exchange and correlation. Excitons, phonons and spin–orbit coupling, which usually lower absorption edges, are left out. Started from r²SCAN it averaged 0.1 eV above 24 simple solids' measured gaps, and started from HSE06 0.3, scattering by 0.2. Those tests extrapolated the basis, where this calculation takes the DFT code's correction for it, and their errors needn't hold where compact d or f levels form a band edge. The DFT code calculates the quasiparticle levels. Our own scripts extrapolate them in k-points, apply the DFT code's correction for the incomplete basis, interpolate the corrections onto the crystal's denser bands, and for heavy atoms may estimate spin–orbit coupling from its effect in r²SCAN."}, "notes": ["G₀W₀ from HSE06, by the DFT code, on the structure that r²SCAN+rVV10 relaxed in the DFT code, with the screening's full dependence on frequency and without spin–orbit coupling or phonons."], "caution": "Some of these results are doubtful; see the notes after them.", "values": {"band_gap_by_G₀W₀_from_HSE06_in_eV": 3.39, "least_direct_gap_by_G₀W₀_from_HSE06_in_eV": 3.39, "excess_of_the_least_direct_gap_over_the_band_gap_by_G₀W₀_from_HSE06_in_eV": 0}, "structure": {"cell": {"a": 5.981}, "sites": [["Cu", "4a", 0, 0, 0], ["I", "4c", 0.25, 0.25, 0.25]], "relaxed_in": "r²SCAN+rVV10", "starting_structure": "a measured one from the Crystallography Open Database"}, "notes_on_the_results": {"notes": ["Band gap by G₀W₀: 3.39 eV, direct, at Γ.", "In HSE06, G₀W₀'s two edge states lie 2.72 eV apart. With bare exact exchange in place of HSE06's exchange and correlation they would lie 10.6 eV apart, so screening takes back 7.2 eV. The quasiparticles' weights Z are 0.78 at the top and 0.83 at the bottom.", "Convergence: 125 k-points, with the screening and the empty bands cut off at 100 eV, give an unconverged 2.83 eV between the final edge states. Extrapolating the mesh, from 64 and 125 points, changes that by +0.02 eV. The DFT code's own correction for the incomplete basis, taken from two further runs on that finer mesh, one without it and one with it and with the program's own choice of bands and screening cutoff, changes those states' separation by +0.54 eV. The numerical error is about ±0.25 eV, mostly from the basis. That error's share from the basis isn't measured for this crystal, but is taken as 40% of the correction, and at least 0.25 eV.", "The compact d levels of Cu converge very slowly with the basis in GW, so where they form a band edge, the gap rests on the DFT code's correction for that basis, and may be off by a few tenths of an eV. Spin–orbit coupling narrows r²SCAN's gap by 0.15 eV."], "on_the_method": {"caveats": ["The compact d levels of Cu converge very slowly with the basis in GW, so where they form a band edge, the gap rests on the DFT code's correction for that basis, and may be off by a few tenths of an eV.", "The numerical error is about ±0.25 eV, mostly from the basis. That error's share from the basis isn't measured for this crystal, but is taken as 40% of the correction, and at least 0.25 eV."], "uncertainty_of_the_calculation": {"band gap": "0.25 eV"}}}, "run_times": {"this_calculation": ["G₀W₀@HSE06 quasiparticle energies with their ground state, 2 runs (2 atoms, 139 bands, 100 eV screening cutoff): 23 s (4×4×4 k-mesh) and 47 s (5×5×5 k-mesh) on 4 vCPUs (Intel Xeon).", "G₀W₀@HSE06 quasiparticle energies without the basis correction, with their ground state (2 atoms, 5×5×5 k-mesh, 139 bands, 100 eV screening cutoff): 45 s on 4 vCPUs (Intel Xeon).", "G₀W₀@HSE06 quasiparticle energies with the basis correction, with their ground state (2 atoms, 5×5×5 k-mesh, 100 bands, 101 eV screening cutoff): 43 s on 4 vCPUs (Intel Xeon).", "r²SCAN+rVV10 single point with band energies (2 atoms, 6×6×6 k-mesh, bands at 9 k-points): 2 s on 4 vCPUs (Intel Xeon).", "r²SCAN single point, 2 runs (2 atoms): 2 s (9×9×9 k-mesh) and 6 s (6×6×6 k-mesh) on 4 vCPUs (Intel Xeon).", "r²SCAN single point with band energies, 3 runs (2 atoms, 6×6×6 k-mesh): from 2 s (bands at 8 k-points) to 3 s (bands at 45 k-points) on 4 vCPUs (Intel Xeon), summing to 7 s.", "r²SCAN+SOC single point with band energies (2 atoms, 6×6×6 k-mesh, with a search for the band edges over many further k-points): 10 s on 4 vCPUs (Intel Xeon).", "Together these used 12 vCPU-minutes."]}}